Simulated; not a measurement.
{"series": "Permittivity and gap: perovskite SrTiO₃ with n times 1 Y for Sr and 1 Al for Ti, with its cations in a quasi-random order, stress-free", "what_changes": "the share", "about": "These values are gathered from the members' own records, and the series may have further members that aren't given here. A pair of members is compared in the methods that have both. The methods disagree on it if two put it in opposite orders, each by more than any stated margin, and it's otherwise too close to tell if one is within that margin. Signs are counted likewise. A percentage is null where the mean size is within the margin. Agreement between methods doesn't show that they're right.", "quantities": [{"quantity": "1000 over the mean static permittivity", "methods_and_checks": [{"for": ["n = 0"], "about": "DFT in VASP at 0 K, in small ordered cells, from structures that the learned potential PET-MAD proposed. Each functional has its own relaxations. A ferroelectric cell's permittivity is that of one frozen domain. So a dopant or strain that makes it more polar can lower it here, and yet raise it at room temperature, by bringing the Curie point nearer. No such permittivity has a check against measurements. Of the checks against measurements that bear on such cells, r²SCAN+rVV10 passed 2 and missed 2, as the members' records say. Undoped SrTiO₃ is slightly ferroelectric here in r²SCAN+rVV10 and PBEsol, but not in the LDA, so a change that undoes this can raise its permittivity. The real crystal isn't polar even when cold, because of its ions' quantum motion, which is left out here."}, {"for": ["n = 1 in 8 formula units, Sr₇YTi₇AlO₂₄", "n = 2 in 8 formula units, Sr₆Y₂Ti₆Al₂O₂₄", "n = 3 in 8 formula units, Sr₅Y₃Ti₅Al₃O₂₄", "n = 4 in 8 formula units, Sr₄Y₄Ti₄Al₄O₂₄"], "about": "DFT in VASP at 0 K, in small ordered cells, from structures that the learned potential PET-MAD proposed. Each functional has its own relaxations. A ferroelectric cell's permittivity is that of one frozen domain. So a dopant or strain that makes it more polar can lower it here, and yet raise it at room temperature, by bringing the Curie point nearer. No such permittivity has a check against measurements. Of the checks against measurements that bear on such cells, r²SCAN+rVV10 passed 2 and missed 3, as the members' records say. It missed the check of changes with doping and alloying. A doped cell is one arrangement in one shape of cell, either of which can decide the sign of a change. Undoped SrTiO₃ is slightly ferroelectric here in r²SCAN+rVV10 and PBEsol, but not in the LDA, so a change that undoes this can raise its permittivity. The real crystal isn't polar even when cold, because of its ions' quantum motion, which is left out here."}, {"for": ["n = 6 in 8 formula units, Sr₂Y₆Ti₂Al₆O₂₄"], "about": "DFT in VASP at 0 K, in small ordered cells, from structures that the learned potential PET-MAD proposed. Each functional has its own relaxations. A ferroelectric cell's permittivity is that of one frozen domain. So a dopant or strain that makes it more polar can lower it here, and yet raise it at room temperature, by bringing the Curie point nearer. No such permittivity has a check against measurements. Of the checks against measurements that bear on such cells, r²SCAN+rVV10 passed 2 and missed 1, as the members' records say. It missed the check of changes with doping and alloying. A doped cell is one arrangement in one shape of cell, either of which can decide the sign of a change. Undoped SrTiO₃ is slightly ferroelectric here in r²SCAN+rVV10 and PBEsol, but not in the LDA, so a change that undoes this can raise its permittivity. The real crystal isn't polar even when cold, because of its ions' quantum motion, which is left out here."}], "members": [{"member": "n = 0", "note": "By formal charges, its ions' shifts give a polarisation in µC/cm² of 8.6 in r²SCAN+rVV10, 13.5 in PBEsol and 0 in the LDA. Its own record lists a doubt.", "r²SCAN+rVV10": 1.5, "PBEsol": 3.1, "LDA": 1.5}, {"member": "n = 1 in 8 formula units, Sr₇YTi₇AlO₂₄", "note": "By formal charges, its ions' shifts give a polarisation in µC/cm² of 10.5 in r²SCAN+rVV10, 12.4 in PBEsol and 9.3 in the LDA. Its own record lists a doubt.", "r²SCAN+rVV10": 6.9, "PBEsol": 7.9, "LDA": 8.9}, {"member": "n = 2 in 8 formula units, Sr₆Y₂Ti₆Al₂O₂₄", "note": "As the cell repeats, its added Y and Al atoms form endless rows of sites under 4 Å apart. By formal charges, its ions' shifts give a polarisation in µC/cm² of 12.1 in r²SCAN+rVV10, 14.4 in PBEsol and 12.2 in the LDA. Its own record lists a doubt.", "r²SCAN+rVV10": 11.8, "PBEsol": 12.0, "LDA": 14.3}, {"member": "n = 3 in 8 formula units, Sr₅Y₃Ti₅Al₃O₂₄", "note": "As the cell repeats, its added Y and Al atoms form endless sheets of sites under 4 Å apart. By formal charges, its ions' shifts give a polarisation in µC/cm² of 9.2 in r²SCAN+rVV10, 9.5 in PBEsol and 8.1 in the LDA. Its own record lists a doubt.", "r²SCAN+rVV10": 14.1, "PBEsol": 11.7, "LDA": 15.7}, {"member": "n = 4 in 8 formula units, Sr₄Y₄Ti₄Al₄O₂₄", "note": "As the cell repeats, its added Y and Al atoms form an endless network of sites under 4 Å apart. By formal charges, its ions' shifts give a polarisation in µC/cm² of 2.9 in r²SCAN+rVV10, 1.9 in PBEsol and 1.9 in the LDA. Its own record lists a doubt.", "r²SCAN+rVV10": 21.9, "PBEsol": 20.6, "LDA": 25.3}, {"member": "n = 6 in 8 formula units, Sr₂Y₆Ti₂Al₆O₂₄", "note": "As the cell repeats, its remaining Sr and Ti atoms form endless rows of sites under 4 Å apart. By formal charges, its ions' shifts give a polarisation in µC/cm² of 1.4 in r²SCAN+rVV10, 1.1 in PBEsol and 1.1 in the LDA.", "r²SCAN+rVV10": 42.9, "PBEsol": 41.6, "LDA": 45.2}], "agreement": {"margin": 0.5, "all methods": {"on_each_member's_sign": {"agree": 6, "disagree": 0}, "on_each_pair's_order": {"agree": 14, "disagree": 0, "too_close_to_tell": 1}}, "PBEsol against r²SCAN+rVV10": {"on_each_member's_sign": {"agree": 6, "disagree": 0}, "on_each_pair's_order": {"agree": 14, "disagree": 0, "too_close_to_tell": 1}, "mean_difference": -0.367, "mean_absolute_difference_as_percent_of_the_mean_size": 7.9, "mean_absolute_difference_in_changes_between_members_as_percent_of_their_mean_size": 11.2}, "LDA against r²SCAN+rVV10": {"on_each_member's_sign": {"agree": 6, "disagree": 0}, "on_each_pair's_order": {"agree": 15, "disagree": 0}, "mean_difference": 1.97, "mean_absolute_difference_as_percent_of_the_mean_size": 11.9, "mean_absolute_difference_in_changes_between_members_as_percent_of_their_mean_size": 7.9}}}, {"quantity": "the permittivity between fields of ±1 MV/cm along the most polarisable axis", "methods_and_checks": [{"for": ["n = 0"], "about": "DFT in VASP at 0 K, in small ordered cells, from structures that the learned potential PET-MAD proposed. Each functional has its own relaxations. Of the checks against measurements that bear on such cells, r²SCAN+rVV10 passed none and missed 1, as the members' records say."}, {"for": ["n = 1 in 8 formula units, Sr₇YTi₇AlO₂₄", "n = 2 in 8 formula units, Sr₆Y₂Ti₆Al₂O₂₄", "n = 3 in 8 formula units, Sr₅Y₃Ti₅Al₃O₂₄", "n = 4 in 8 formula units, Sr₄Y₄Ti₄Al₄O₂₄"], "about": "DFT in VASP at 0 K, in small ordered cells, from structures that the learned potential PET-MAD proposed. Each functional has its own relaxations. Of the checks against measurements that bear on such cells, r²SCAN+rVV10 passed none and missed 1, as the members' records say. A doped cell is one arrangement in one shape of cell, either of which can decide the sign of a change."}, {"for": ["n = 6 in 8 formula units, Sr₂Y₆Ti₂Al₆O₂₄"], "about": "DFT in VASP at 0 K, in small ordered cells, from structures that the learned potential PET-MAD proposed. Each functional has its own relaxations. For such cells it has no check against measurements. A doped cell is one arrangement in one shape of cell, either of which can decide the sign of a change."}], "members": [{"member": "n = 0", "note": "The field switches it in r²SCAN+rVV10 and PBEsol. Its own record lists a doubt.", "r²SCAN+rVV10": 239.0, "PBEsol": 267.0, "LDA": 195.0}, {"member": "n = 1 in 8 formula units, Sr₇YTi₇AlO₂₄", "note": "Its own record lists a doubt.", "r²SCAN+rVV10": 136.0, "PBEsol": 142.0, "LDA": 113.0}, {"member": "n = 2 in 8 formula units, Sr₆Y₂Ti₆Al₂O₂₄", "note": "As the cell repeats, its added Y and Al atoms form endless rows of sites under 4 Å apart. Its own record lists a doubt.", "r²SCAN+rVV10": 88.2, "PBEsol": 90.0, "LDA": 72.4}, {"member": "n = 3 in 8 formula units, Sr₅Y₃Ti₅Al₃O₂₄", "note": "As the cell repeats, its added Y and Al atoms form endless sheets of sites under 4 Å apart. Its own record lists a doubt.", "r²SCAN+rVV10": 80.7, "PBEsol": 85.5, "LDA": 66.3}, {"member": "n = 4 in 8 formula units, Sr₄Y₄Ti₄Al₄O₂₄", "note": "As the cell repeats, its added Y and Al atoms form an endless network of sites under 4 Å apart. Its own record lists a doubt.", "r²SCAN+rVV10": 49.0, "PBEsol": 51.2, "LDA": 41.3}, {"member": "n = 6 in 8 formula units, Sr₂Y₆Ti₂Al₆O₂₄", "note": "As the cell repeats, its remaining Sr and Ti atoms form endless rows of sites under 4 Å apart.", "r²SCAN+rVV10": 26.0, "PBEsol": 27.1, "LDA": 24.5}], "agreement": {"margin": 5.8, "all methods": {"on_each_member's_sign": {"agree": 6, "disagree": 0}, "on_each_pair's_order": {"agree": 14, "disagree": 0, "too_close_to_tell": 1}}, "PBEsol against r²SCAN+rVV10": {"on_each_member's_sign": {"agree": 6, "disagree": 0}, "on_each_pair's_order": {"agree": 14, "disagree": 0, "too_close_to_tell": 1}, "mean_difference": 7.32, "mean_absolute_difference_as_percent_of_the_mean_size": 7.1, "mean_absolute_difference_in_changes_between_members_as_percent_of_their_mean_size": 11.2}, "LDA against r²SCAN+rVV10": {"on_each_member's_sign": {"agree": 6, "disagree": 0}, "on_each_pair's_order": {"agree": 15, "disagree": 0}, "mean_difference": -17.7, "mean_absolute_difference_as_percent_of_the_mean_size": 17.2, "mean_absolute_difference_in_changes_between_members_as_percent_of_their_mean_size": 19.5}}}, {"quantity": "the gap, in eV", "methods_and_checks": [{"for": ["n = 0"], "about": "DFT in VASP at 0 K, in small ordered cells, from structures that the learned potential PET-MAD proposed. Each functional has its own relaxations, but for the hybrids and any G₀W₀, which are on the r²SCAN+rVV10 structures. Of the checks against measurements that bear on such cells, HSE06 passed 1 and missed none, as the members' records say."}, {"for": ["n = 1 in 8 formula units, Sr₇YTi₇AlO₂₄", "n = 2 in 8 formula units, Sr₆Y₂Ti₆Al₂O₂₄", "n = 3 in 8 formula units, Sr₅Y₃Ti₅Al₃O₂₄", "n = 4 in 8 formula units, Sr₄Y₄Ti₄Al₄O₂₄", "n = 6 in 8 formula units, Sr₂Y₆Ti₂Al₆O₂₄"], "about": "DFT in VASP at 0 K, in small ordered cells, from structures that the learned potential PET-MAD proposed. Each functional has its own relaxations, but for the hybrids and any G₀W₀, which are on the r²SCAN+rVV10 structures. Of the checks against measurements that bear on such cells, HSE06 passed 1 and missed none, as the members' records say. A doped cell is one arrangement in one shape of cell, either of which can decide the sign of a change."}], "members": [{"member": "n = 0", "note": "Its own record lists a doubt.", "r²SCAN+rVV10": 2.38, "PBEsol": 2.12, "LDA": 1.98, "HSE06": 3.49, "dielectric-dependent hybrid": 3.42}, {"member": "n = 1 in 8 formula units, Sr₇YTi₇AlO₂₄", "note": "Its own record lists a doubt.", "r²SCAN+rVV10": 2.52, "PBEsol": 2.2, "LDA": 2.15, "HSE06": 3.66, "dielectric-dependent hybrid": 3.67}, {"member": "n = 2 in 8 formula units, Sr₆Y₂Ti₆Al₂O₂₄", "note": "As the cell repeats, its added Y and Al atoms form endless rows of sites under 4 Å apart. Its own record lists a doubt.", "r²SCAN+rVV10": 2.54, "PBEsol": 2.25, "LDA": 2.18, "HSE06": 3.7, "dielectric-dependent hybrid": 3.79}, {"member": "n = 3 in 8 formula units, Sr₅Y₃Ti₅Al₃O₂₄", "note": "As the cell repeats, its added Y and Al atoms form endless sheets of sites under 4 Å apart. Its own record lists a doubt.", "r²SCAN+rVV10": 2.64, "PBEsol": 2.31, "LDA": 2.28, "HSE06": 3.8, "dielectric-dependent hybrid": 3.96}, {"member": "n = 4 in 8 formula units, Sr₄Y₄Ti₄Al₄O₂₄", "note": "As the cell repeats, its added Y and Al atoms form an endless network of sites under 4 Å apart. Its own record lists a doubt.", "r²SCAN+rVV10": 2.95, "PBEsol": 2.6, "LDA": 2.61, "HSE06": 4.16, "dielectric-dependent hybrid": 4.39}, {"member": "n = 6 in 8 formula units, Sr₂Y₆Ti₂Al₆O₂₄", "note": "As the cell repeats, its remaining Sr and Ti atoms form endless rows of sites under 4 Å apart.", "r²SCAN+rVV10": 3.28, "PBEsol": 2.94, "LDA": 2.95, "HSE06": 4.53, "dielectric-dependent hybrid": 4.96}], "agreement": {"margin": 0.02, "all methods": {"on_each_member's_sign": {"agree": 6, "disagree": 0}, "on_each_pair's_order": {"agree": 14, "disagree": 0, "too_close_to_tell": 1}}, "PBEsol against r²SCAN+rVV10": {"on_each_member's_sign": {"agree": 6, "disagree": 0}, "on_each_pair's_order": {"agree": 14, "disagree": 0, "too_close_to_tell": 1}, "mean_difference": -0.315, "mean_absolute_difference_as_percent_of_the_mean_size": 11.6, "mean_absolute_difference_in_changes_between_members_as_percent_of_their_mean_size": 10.4}, "LDA against r²SCAN+rVV10": {"on_each_member's_sign": {"agree": 6, "disagree": 0}, "on_each_pair's_order": {"agree": 14, "disagree": 0, "too_close_to_tell": 1}, "mean_difference": -0.36, "mean_absolute_difference_as_percent_of_the_mean_size": 13.2, "mean_absolute_difference_in_changes_between_members_as_percent_of_their_mean_size": 7.5}, "HSE06 against r²SCAN+rVV10": {"on_each_member's_sign": {"agree": 6, "disagree": 0}, "on_each_pair's_order": {"agree": 14, "disagree": 0, "too_close_to_tell": 1}, "mean_difference": 1.17, "mean_absolute_difference_as_percent_of_the_mean_size": 43.1, "mean_absolute_difference_in_changes_between_members_as_percent_of_their_mean_size": 15.4}, "dielectric-dependent hybrid against r²SCAN+rVV10": {"on_each_member's_sign": {"agree": 6, "disagree": 0}, "on_each_pair's_order": {"agree": 14, "disagree": 0, "too_close_to_tell": 1}, "mean_difference": 1.31, "mean_absolute_difference_as_percent_of_the_mean_size": 48.3, "mean_absolute_difference_in_changes_between_members_as_percent_of_their_mean_size": 70.3}}}]}